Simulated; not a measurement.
{"formula": "SrAgAs", "space_group": "P-62m", "property": "electric field gradients and quadrupole couplings", "method": {"name": "r²SCAN", "program": "dft", "known_error": "These runs use's own PAW data, which differ from the ground state's."}, "notes": ["The gradients are for atoms at rest. Vzz is the tensor's principal value of largest size. A coupling is the size of eQVzz/h, for the isotope's tabulated quadrupole moment Q (Stone, IAEA, INDC(NDS)-0833, 2021). A site's number counts its element's sites in the structure's order."], "caution": "Some of these results are doubtful; see the notes after them.", "values": {"sites": {"Sr": {"Vzz_1e21_V_per_m2": 3.11, "asymmetry": 0.44, "isotope": "87Sr", "quadrupole_coupling_size_MHz": 23.0, "highest_NQR_line_MHz": 3.77}, "Ag": {"Vzz_1e21_V_per_m2": 2.68, "asymmetry": 0.49}, "As1": {"Vzz_1e21_V_per_m2": 13.2, "asymmetry": 0.0, "Vzz_axis": "along c", "isotope": "75As", "quadrupole_coupling_size_MHz": 99.0, "highest_NQR_line_MHz": 49.5}, "As2": {"Vzz_1e21_V_per_m2": -14.7, "asymmetry": 0.0, "Vzz_axis": "along c", "isotope": "75As", "quadrupole_coupling_size_MHz": 110, "highest_NQR_line_MHz": 55.1}}}, "structure": {"cell": {"a": 7.446, "c": 4.469}, "sites": [["Sr", "3f", 0.4148, 0, 0], ["Ag", "3g", 0.755, 0, 0.5], ["As", "1a", 0, 0, 0], ["As", "2d", "1/3", "2/3", 0.5]], "relaxed_in": "r²SCAN", "starting_structure": "a calculated one from the Open Quantum Materials Database"}, "ground_state": {"method": "r²SCAN", "program": "dft", "energy_above_hull_meV_per_atom": 48, "magnetic_order": "none"}, "notes_on_the_results": {"notes": ["By Löwdin's projections in the DFT code, As1's p orbital along the axis of Vzz holds 1.30 electrons, and the two across it 1.39 each on average; As2's p orbital along the axis of Vzz holds 1.44 electrons, and the two across it 1.31 each on average. These counts move charge from anions to cations, so they compare only between sites with like neighbours, and to about 0.03 electron. In our tests an imbalance of under 0.2 electron followed the gradient poorly.", "At Sr and Ag, a coarser mesh of k-points may change the gradient by up to a quarter, or by 0.04 × 10²¹ V/m² where it is small.", "The remaining notes are on the crystal's structure and ground state.", "The crystal lies 48 meV per atom above another structure of this formula, a measured one (COD 7209311) in space group P6_3/mmc.", "The ground state's bands, in r²SCAN, touch or overlap only slightly, and that functional can close a real gap."]}, "run_times": {"this_property": ["r²SCAN single point with electric field gradients (9 atoms, 2,178 k-points): 3.9 min on 4 vCPUs (Intel Xeon).", "r²SCAN single point with electric field gradients on a coarser k-mesh as a check (9 atoms, 1,134 k-points): 2.5 min on 4 vCPUs (Intel Xeon).", "r²SCAN single point (9 atoms, 225 k-points): 19 s on 4 vCPUs (AMD EPYC).", "Together these used 27 vCPU-minutes."]}}